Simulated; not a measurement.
{"molecule": "Ni(PMe3)", "what": "How (trimethylphosphine)nickel ionises, takes up an electron and breaks into ions, in the gas", "formula": "C3H9NiP", "ligands": {"PMe3": "trimethylphosphine"}, "about": "Each species is calculated as one molecule in vacuum, in its lowest form found. Molecules are chosen to fill series, and some have never been made.", "series": ["The ions of M(PMe3), in the gas", "The ions of NiL (L neutral), in the gas", "The ions of Ni(CO)ₙ(PMe3), in the gas", "Ions by the loss of PMe3 from M(PMe3), in the gas", "Ions by the loss of L from NiL (L neutral), in the gas", "Ions by the loss of PMe3 from Ni(CO)ₙ(PMe3), in the gas"], "method": {"program": "PySCF 2.15.1, with density fitting. Our own code converges most of its orbitals, by direct minimisation, moves the atoms, and does some of its sums in a faster order.", "structures": "Relaxed in ωB97X-D3(BJ) and def2-TZVP (def2-SVP on C and H past 12 atoms), with core potentials beyond Kr, and with diffuse s and p functions for an anion. Differences of its forces gave the harmonic vibrations. Hirshfeld's charges and spins rest on spherical, spin-restricted Hartree–Fock atoms in their ground configurations, with fractional fillings.", "search": "A neutral's shapes, conformers and spins were searched with the learned potential OrbMol-v2, and then with DFT. Each ion was relaxed in its likely spins, first in def2-SVP, from the neutral's structure, from forms that the potential proposed and, with up to 8 atoms, from stretched and bent ones. It's the lowest form that any start reached, even if its bonds changed. Other isomers weren't searched for, and may lie lower. For Ni(PMe3)⁻, a low form with other bonds that the search had passed over was then tried in ωB97M-V. Whatever its spin, such a further form is given only if, with the shared terms, it's over 0.05 eV below the first in ωB97M-V, and below it in another functional too.", "energies": "Differences of single points on those structures, with all electrons and scalar relativity (X2C), in x2c-TZVPPall with diffuse s, p and d functions (on H, x2c-TZVPall with a diffuse s). Each electronic state is the lowest found in ωB97X-D3(BJ), and the other methods start from it. Open shells are unrestricted, and so is a singlet where that was found to lower it. The main method is ωB97M-V, whose VV10 term is added after convergence, and B2GP-PLYP is a double hybrid. Each species has the spin that is lowest in ωB97M-V, unless all three other functionals put another lower. PBE0, and r²SCAN more so, tend to spread a hole or an extra electron too widely, which makes such ions too stable. An anion counts only if it holds its electron, in ωB97M-V and at its own structure, since the energy of one that doesn't depends on the basis.", "CCSD(T)": "On BHandHLYP's determinant of the same state, in x2c-QZVPPall with diffuse s to f functions (on H, x2c-TZVPPall with diffuse s and p). The empty orbitals are cut to the natural ones with fillings over about 10⁻⁴, and MP2 adds the rest. The valence is correlated, with the outer core of groups 1 to 12 and the filled d shell of groups 13 and 14. It isn't extrapolated to a complete basis.", "shared_terms": "Every method's value includes the same spin–orbit shift, from two-component X2C with Boettger's screening, in a split-valence basis, with 30% exact and 70% non-collinear Slater exchange, whose spin part is scaled where a transition metal's spin would otherwise change. In tests that scaling itself lowered a state by up to 0.14 eV (2% of an ionisation energy), and which states had it isn't recorded. The shift can also miss much of a degenerate level's lowering, which matters most in small radicals of heavy metals. Adiabatic values and thresholds are for 0 K, with the same unscaled zero-point energies. Vertical ones have none. An affinity is positive where the anion lies below the neutral.", "neutrals_whose_search_was_refined_in_PBE0-D3(BJ)_in_dft": ["Ni(PMe3)", "PMe3"]}, "checks_against_measurements": ["On 24 measured vertical ionisation energies of transition metals' compounds (d⁰ and d¹⁰ halides and oxides, metallocenes and two carbonyls), ωB97M-V is off by a mean of 0.22 eV (2.3%), which passes the limit of 5% that was set beforehand, as do its trends. It had no case like this one, so this counts as unchecked.", "On 23 measured adiabatic ionisation energies of transition metals' compounds (small oxides, carbonyls, Cp compounds and three monofluorides), ωB97M-V is off by a mean of 0.22 eV (2.9%), which passes the limit of 5% that was set beforehand, as do its trends. It had no case like this one, so this counts as unchecked.", "On 36 measured adiabatic electron affinities of transition metals' compounds (mostly oxides and carbonyls, with only two halides), ωB97M-V is off by a mean of 0.20 eV (9.8%), which passes the limit of 12% that was set beforehand, as do its trends. It had no case like this one, so this counts as unchecked.", "On 14 measured vertical detachment energies (two thirds of them of metal halides' closed-shell anions), ωB97M-V is off by a mean of 0.13 eV (2.7%), but that is too few to judge. It gave no value for 1 more. Its mean signed error is -2.0%, and its largest is 0.22 eV. Its differences between related molecules are 17% off, and 5 of the 5 that are clearly not zero have the right sign. The other methods' mean errors are PBE0-D3(BJ) 11.1% on 14, r²SCAN-D4 15.0% on 14, B2GP-PLYP-D3(BJ) 5.4% on 14, CCSD(T) 1.2% on 14.", "On 16 measured thresholds of dissociative ionisation (of halomethanes, three hydrides and three carbonyls), ωB97M-V is off by a mean of 0.25 eV (2.1%), which passes the limit of 3% that was set beforehand, as do its trends. It had no case like this one, so this counts as unchecked.", "Vertical affinities and the other thresholds have no check of their own."], "check_of_the_search": "120 of these molecules, of up to 25 atoms, were drawn at random and calculated again from other starts, with twice the search. Of 63 main-group ones, 59 kept their ionisation energies and adiabatic affinity within 0.05 eV (about 0.5% of an ionisation energy), and in 1 a value changed by over 0.2 eV or only one search found the ion. Of 57 with a transition metal, 54 kept their ionisation energies and adiabatic affinity within 0.05 eV (about 0.5% of an ionisation energy), and in none a value changed by over 0.2 eV or only one search found the ion.", "check_in_a_second_code": "Psi4 1.11 repeated ωB97M-V's single points for 56 small molecules drawn at random, from its own first guess and with no search for the electronic state. Of 99 adiabatic ionisation energies and affinities, 88 agree within 0.02 eV (about 0.2% of an ionisation energy, or 1% of an affinity), and 9 differ by over 0.1 eV. In 8 of those Psi4's total energies are the higher, as they would be if it stopped in a higher state. The median difference is 0.3 meV. ", "doubts": ["Some of these results are doubtful; see the notes after them."], "ionisation": {"vertical_ionisation_energy": {"eV": {"ωB97M-V": 5.39, "PBE0-D3(BJ)": 5.41, "r²SCAN-D4": 5.92, "B2GP-PLYP-D3(BJ)": 6.59, "CCSD(T)": 6.01}, "agreement": "They agree on its sign, and span 1.20 eV (22% of ωB97M-V's).", "of_which_eV": {"spin–orbit": -0.02}}, "adiabatic_ionisation_energy": {"eV": {"ωB97M-V": 5.24, "PBE0-D3(BJ)": 5.25, "r²SCAN-D4": 5.87, "B2GP-PLYP-D3(BJ)": 6.5, "CCSD(T)": 5.92}, "agreement": "They agree on its sign, and span 1.26 eV (24% of ωB97M-V's).", "of_which_eV": {"zero-point": 0.01, "spin–orbit": -0.02}}, "the_ion's_relaxation_from_the_neutral's_structure_in_ωB97M-V_eV": -0.16, "the_orbital_that_is_emptied_in_ωB97M-V": {"percent_on": {"Ni 3d": 98}, "rms_radius_Å": 0.8, "without_that_electron_it_is_a": "doublet"}}, "attachment": {"adiabatic_electron_affinity": {"the_ion_is": "loosely held pieces", "eV": {"ωB97M-V": 0.23, "PBE0-D3(BJ)": 0.27, "r²SCAN-D4": -0.28, "B2GP-PLYP-D3(BJ)": -1.07, "CCSD(T)": -0.28}, "agreement": "They disagree on its sign, and span 1.34 eV (583% of ωB97M-V's).", "of_which_eV": {"zero-point": 0.04, "spin–orbit": 0.03}}, "anion's_vertical_detachment_energy": {"the_ion_is": "loosely held pieces", "eV": {"ωB97M-V": 1.13, "PBE0-D3(BJ)": 1.21, "r²SCAN-D4": 1.21, "B2GP-PLYP-D3(BJ)": 1.46, "CCSD(T)": 1.4}, "agreement": "They agree on its sign, and span 0.33 eV (29% of ωB97M-V's).", "of_which_eV": {"spin–orbit": 0.02}}, "the_extra_electron's_orbital_in_the_relaxed_anion_in_ωB97M-V": {"percent_on": {"Ni 3d": 98}, "rms_radius_Å": 0.8, "without_that_electron_it_is_a": "triplet"}, "notes": ["At the neutral's structure, Ni(PMe3)⁻ isn't bound in these calculations, so no vertical affinity is given.", "Ni(PMe3)⁻ has 1 stretched or broken Ni–P bond (4.70 Å). Without the long bond, its pieces are Ni (Hirshfeld charge -0.81) and C3H9P (Hirshfeld charge -0.19).", "A spectrum is unlikely to show the adiabatic value, since that form is so unlike the neutral, and a barrier may lie between them.", "In the search's def2-SVP, the lowest form with the neutral's bonds is a doublet 0.1 eV higher, which may not be a minimum."]}, "breaking": {"a_threshold_is": "The least energy that an electron has to bring, for two parts at rest in their lowest forms. An ion can appear later than that, since no barrier or rate of breaking is calculated, and attachment happens only at the molecule's resonances, which aren't calculated either. A negative threshold means that the step gives out energy. To break a bond into neutrals or an ion pair, an electron usually has to excite the molecule first, which can take several eV more than the energy given. Only the breaks that are listed were calculated, and another, such as one within a ligand or the loss of H2 or HX, may need less.", "breaks": [{"parts": [{"species": "Ni", "name": "nickel atom", "spins": {"Ni": "triplet", "Ni⁺": "doublet", "Ni⁻": "doublet"}, "in_ωB97M-V_eV": {"adiabatic ionisation energy": 7.5, "adiabatic electron affinity": 1.06}}, {"species": "PMe3", "name": "trimethylphosphine", "spins": {"PMe3": "singlet", "PMe3⁺": "doublet"}, "in_ωB97M-V_eV": {"adiabatic ionisation energy": 7.79}, "notes": ["No form of PMe3⁻ was found that holds its electron and lies less than 1 eV above PMe3, in ωB97X-D3(BJ) and without zero-point energy."]}], "thresholds": [{"bond dissociation energy at 0 K": "Ni(PMe3) → Ni + PMe3", "eV": {"ωB97M-V": 1.08, "PBE0-D3(BJ)": 1.06, "r²SCAN-D4": 1.58, "B2GP-PLYP-D3(BJ)": 2.35, "CCSD(T)": 1.78}, "agreement": "They agree on its sign, and span 1.29 eV (119% of ωB97M-V's).", "of_which_eV": {"zero-point": -0.05, "spin–orbit": -0.02}}, {"dissociative ionisation": "e⁻ + Ni(PMe3) → Ni⁺ + PMe3 + 2 e⁻", "eV": {"ωB97M-V": 8.59, "PBE0-D3(BJ)": 8.89, "r²SCAN-D4": 9.86, "B2GP-PLYP-D3(BJ)": 10.0, "CCSD(T)": 9.37}, "agreement": "They agree on its sign, and span 1.41 eV (16% of ωB97M-V's).", "of_which_eV": {"zero-point": -0.05, "spin–orbit": -0.04}, "dissociation_energy_of_Ni(PMe3)⁺_into_these_in_ωB97M-V_eV": 3.35}, {"dissociative ionisation": "e⁻ + Ni(PMe3) → Ni + PMe3⁺ + 2 e⁻", "eV": {"ωB97M-V": 8.88, "PBE0-D3(BJ)": 8.64, "r²SCAN-D4": 9.09, "B2GP-PLYP-D3(BJ)": 10.03, "CCSD(T)": 9.63}, "agreement": "They agree on its sign, and span 1.39 eV (16% of ωB97M-V's).", "of_which_eV": {"zero-point": -0.06, "spin–orbit": -0.02}, "dissociation_energy_of_Ni(PMe3)⁺_into_these_in_ωB97M-V_eV": 3.64}, {"dissociative attachment": "e⁻ + Ni(PMe3) → Ni⁻ + PMe3", "eV": {"ωB97M-V": 0.02, "PBE0-D3(BJ)": 0.05, "r²SCAN-D4": 0.6, "B2GP-PLYP-D3(BJ)": 1.35, "CCSD(T)": 0.6}, "agreement": "They leave its sign open, as one is within 0.05 eV of zero, and span 1.33 eV.", "of_which_eV": {"zero-point": -0.05, "spin–orbit": -0.03}, "dissociation_energy_of_Ni(PMe3)⁻_into_these_in_ωB97M-V_eV": 0.26}, {"ion pair": "e⁻ + Ni(PMe3) → Ni⁻ + PMe3⁺ + e⁻", "eV": {"ωB97M-V": 7.82, "PBE0-D3(BJ)": 7.63, "r²SCAN-D4": 8.11, "B2GP-PLYP-D3(BJ)": 9.03, "CCSD(T)": 8.45}, "agreement": "They agree on its sign, and span 1.40 eV (18% of ωB97M-V's).", "of_which_eV": {"zero-point": -0.06, "spin–orbit": -0.03}}]}], "notes": ["In ωB97M-V the lowest dissociative ionisation here is e⁻ + Ni(PMe3) → Ni⁺ + PMe3 + 2 e⁻, at 8.59 eV. Another is lower in PBE0-D3(BJ) and r²SCAN-D4."]}, "structures": [{"species": "Ni(PMe3)", "spin": "singlet", "spins_relaxed": ["singlet", "triplet"], "electronic_energies_of_other_low_spins_over_this_one_eV": {"triplet": {"ωB97M-V": 0.12, "PBE0-D3(BJ)": 0.07, "r²SCAN-D4": 0.41, "B2GP-PLYP-D3(BJ)": 1.26}}, "in_ωB97X-D3(BJ)": {"parts": [{"part": "Ni", "count": 1, "Hirshfeld_charge_e": -0.17}, {"part": "PMe3", "count": 1, "distances_Å": {"Ni–P": 2.027}, "Hirshfeld_charge_e": 0.17}], "zero_point_energy_eV": 3.136, "atoms_Å": "Ni 0.000 0.000 0.000; C 1.254 -2.559 1.649; P 0.972 -0.750 1.613; C 0.197 -0.488 3.251; C 2.666 -0.131 1.929; H 1.843 -2.854 0.769; H 0.287 -3.080 1.602; H 1.788 -2.867 2.563; H -0.806 -0.940 3.256; H 0.084 0.591 3.432; H 0.800 -0.932 4.059; H 3.301 -0.346 1.057; H 3.106 -0.598 2.824; H 2.635 0.960 2.066"}}, {"species": "Ni(PMe3)⁺", "spin": "doublet", "⟨S²⟩_in_ωB97M-V": 0.75, "spins_relaxed": ["doublet", "quartet"], "starts_relaxed": {"by the learned potential": 14, "by DFT": 3}, "in_ωB97X-D3(BJ)": {"parts": [{"part": "Ni", "count": 1, "Hirshfeld_charge_e": 0.44, "Hirshfeld_spin": 0.99}, {"part": "PMe3", "count": 1, "distances_Å": {"Ni–P": 2.235}, "Hirshfeld_charge_e": 0.56, "Hirshfeld_spin": 0.01}], "zero_point_energy_eV": 3.146, "atoms_Å": "Ni 0.000 0.000 0.000; C 1.277 -2.618 1.714; P 1.059 -0.824 1.787; C 0.186 -0.498 3.338; C 2.718 -0.136 2.005; H 1.867 -2.890 0.827; H 0.298 -3.115 1.654; H 1.802 -2.969 2.616; H -0.815 -0.953 3.310; H 0.078 0.585 3.490; H 0.749 -0.924 4.182; H 3.336 -0.358 1.123; H 3.192 -0.575 2.896; H 2.660 0.955 2.130"}}, {"species": "Ni(PMe3)⁻", "spin": "doublet", "⟨S²⟩_in_ωB97M-V": 0.75, "starts_relaxed": {"by the learned potential": 10, "by DFT": 3}, "in_ωB97X-D3(BJ)": {"parts": [{"part": "Ni", "count": 1, "Hirshfeld_charge_e": -0.81, "Hirshfeld_spin": 1.01}, {"part": "PMe3", "count": 1, "distances_Å": {"Ni–P": 4.699}, "Hirshfeld_charge_e": -0.19, "Hirshfeld_spin": -0.01}], "zero_point_energy_eV": 3.096, "atoms_Å": "Ni 0.000 0.000 0.000; C 0.551 1.626 -3.771; P -1.237 1.758 -4.178; C -1.828 2.619 -2.664; C -1.765 0.044 -3.773; H 0.701 1.197 -2.765; H 1.052 0.988 -4.516; H 1.013 2.625 -3.811; H -2.929 2.650 -2.664; H -1.477 2.107 -1.752; H -1.458 3.657 -2.662; H -1.353 -0.655 -4.519; H -2.864 -0.023 -3.815; H -1.421 -0.252 -2.768"}}], "notes_on_the_results": {"doubts": ["ωB97M-V is 0.78 eV from CCSD(T) for e⁻ + Ni(PMe3) → Ni⁺ + PMe3 + 2 e⁻ (and over 0.35 eV for the adiabatic electron affinity, the vertical ionisation energy, the adiabatic ionisation energy and 4 more thresholds), so the main value is unsure.", "CCSD(T) is unsure, since its triples move it by 1.21 eV for e⁻ + Ni(PMe3) → Ni⁺ + PMe3 + 2 e⁻ (and over 0.6 eV for the adiabatic electron affinity, the vertical ionisation energy, the adiabatic ionisation energy and 4 more thresholds).", "The double hybrid lies 0.94 eV outside the other functionals' range for e⁻ + Ni(PMe3) → Ni + PMe3⁺ + 2 e⁻ (and over 0.6 eV for the adiabatic ionisation energy, the vertical ionisation energy, the adiabatic electron affinity and 3 more thresholds). Either side may be wrong, as where one determinant describes a species badly.", "The triplet of Ni(PMe3) lies too close to its singlet to be sure of its spin.", "In r²SCAN-D4, Ni slid away from the electronic state that it started in.", "In ωB97M-V and PBE0-D3(BJ), Ni(PMe3) at the anion's structure slid away from the electronic state that it started in."]}, "run_times": ["ωB97X-D3(BJ) relaxations of a neutral species, with its vibrations, and its single points in four functionals and with spin–orbit coupling, and its ions at that structure, its Hartree–Fock orbitals and its dipole in small fields, in PySCF (14 atoms): 1,451 s on 8 vCPUs (AMD EPYC).", "CCSD(T) in a quadruple-zeta basis, in PySCF, 5 runs (14 atoms): 420 to 4,010 s each on 16 vCPUs (AMD EPYC, Intel Xeon).", "search over the ions' shapes, conformers and spins, with the learned potential OrbMol-v2, 2 runs (13 to 14 atoms): 24 to 29 s each on 4 vCPUs (AMD EPYC, Intel Xeon).", "ωB97X-D3(BJ) relaxations of a cation, with its vibrations, and its single points in four functionals and with spin–orbit coupling, in PySCF (14 atoms): 778 s on 8 vCPUs (AMD EPYC).", "ωB97X-D3(BJ) relaxations of an anion, with its vibrations, and its single points in four functionals and with spin–orbit coupling, in PySCF (14 atoms): 1,110 s on 8 vCPUs (AMD EPYC).", "ωB97X-D3(BJ) relaxations of an anion, in PySCF, 2 runs (13 to 14 atoms): 48 to 72 s each on 4 vCPUs (AMD EPYC, Intel Xeon).", "ωB97X-D3(BJ) relaxations of a neutral species, with its vibrations, and its single points in four functionals and with spin–orbit coupling, and its ions at that structure, its Hartree–Fock orbitals and its dipole in small fields, in PySCF, 2 runs (1 to 13 atoms): 98 to 248 s each on 4 vCPUs (AMD EPYC).", "CCSD(T) in a quadruple-zeta basis, in PySCF, 3 runs (1 atoms): 16 to 70 s each on 4 vCPUs (AMD EPYC).", "ωB97X-D3(BJ) relaxations of a cation, with its vibrations, and its single points in four functionals and with spin–orbit coupling, in PySCF, 2 runs (1 to 13 atoms): 45 to 298 s each on 4 vCPUs (AMD EPYC).", "ωB97X-D3(BJ) relaxations of an anion, with its vibrations, and its single points in four functionals and with spin–orbit coupling, in PySCF (1 atoms): 99 s on 4 vCPUs (AMD EPYC).", "CCSD(T) in a quadruple-zeta basis, in PySCF, 2 runs (13 atoms): 243 to 280 s each on 8 vCPUs (AMD EPYC).", "a repeat of a neutral's Hartree–Fock orbitals, in PySCF (14 atoms): 12 s on 16 vCPUs (AMD EPYC)."]}